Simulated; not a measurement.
{"formula": "La3Ni3Zn", "space_group": "Cmcm", "property": "pair of antisites", "of": {"defect": "Ni and Zn on each other's sites", "charge": 0}, "method": {"name": "r²SCAN supercell, relaxed in a fixed cell", "program": "dft", "known_error": "It wasn't checked against measurement; in our tests larger cells changed it by up to 0.52 eV, and may change it by more where the two atoms aren't neighbours or leave their sites."}, "notes": ["Two nearby atoms of unlike elements, from among La, Ni and Zn, were exchanged in a supercell of 70 atoms that repeats every 10.1 Å, and all atoms were relaxed in the fixed cell.", "An element's sites are numbered in the order in which the structure lists them."], "values": {"energy_to_exchange_two_nearby_atoms_eV": 0.35}, "structure": {"cell": {"a": 4.284, "b": 10.061, "c": 13.655}, "sites": [["La", "4c", 0, 0.0067, 0.25], ["La", "8f", 0, 0.2877, 0.1043], ["Ni", "4c", 0, 0.7034, 0.25], ["Ni", "8f", 0, 0.4286, 0.5829], ["Zn", "4a", 0, 0, 0]], "relaxed_in": "r²SCAN", "starting_structure": "a calculated one from the Materials Project"}, "ground_state": {"method": "r²SCAN", "program": "dft", "energy_above_hull_meV_per_atom": 0, "magnetic_order": "none"}, "notes_on_the_results": {"notes": ["The cheapest pair that stays exchanged is Ni1–Zn (4.52 Å), whose exchange takes 0.35 eV.", "The mean distance to the atoms that were nearest to each site goes from 2.78 to 2.80 Å with Zn on Ni1's site (2 La and 2 Ni, which end at 2.59 to 3.01 Å) and from 2.53 to 2.49 Å with Ni on Zn's site (4 Ni).", "A learned potential (PET-OMat) gave DFT its first guesses, and found no other low minimum by pushing the atoms around this pair, leaving aside any in which it goes back. Also relaxed: Ni1–Zn (4.53 Å), 0.05 eV higher; Ni2–Zn (2.53 Å), 0.13 eV higher; La1–Ni2 (4.94 Å), 1.88 eV higher; La2–Ni2 (5.25 Å), 2.07 eV higher; La2–Ni2 (4.92 Å) from a pushed guess, 2.10 eV higher; La2–Ni2 (4.92 Å) from its first guess, 2.17 eV higher; La1–Ni2 (5.09 Å) from its first guess, 2.21 eV higher; La2–Ni2 (5.19 Å), 2.21 eV higher; La1–Ni2 (5.09 Å) from a pushed guess, 2.23 eV higher; La2–Ni2 (5.14 Å), 2.26 eV higher; La2–Ni1 (4.84 Å) from a pushed guess, 2.46 eV higher; La2–Ni1 (4.63 Å) from a pushed guess, 2.51 eV higher; and 2 more. Part of that comparison is only on the relaxation's coarser k-points. La2–Ni2 (3.07 Å), La2–Ni2 (2.87 Å), La1–Ni1 (2.92 Å), La1–Ni2 (3.20 Å), La2–Ni1 (3.04 Å) and La2–Ni2 (2.92 Å) don't count, since on relaxing one of the two atoms goes back to its own site. Further pairs were relaxed only with that potential, which puts La2–Zn (3.34 Å), La1–Zn (3.41 Å), La2–Zn (3.23 Å) and La1–Ni1 (3.05 Å) higher, though it can misrank them, but can't rule out La2–Ni2 (5.16 Å)."]}, "run_times": {"this_property": ["The learned potential PET-OMat, relaxations of a supercell with an antisite pair, 2 runs (70 atoms): 45 s (13 defect positions) and 2.4 min (9 defect positions) on 16 vCPUs.", "r²SCAN relaxation in a fixed cell, 24 runs (70 atoms, 18 k-points): from 70 s (5 steps) to 14 min (13 steps) on 16 vCPUs, summing to 2.6 h.", "r²SCAN single point, 48 runs: from 2.2 min (14 atoms, 600 k-points) to 31 min (70 atoms, 18 k-points, spin-polarised) on 16 vCPUs, summing to 7.0 h.", "r²SCAN single point (14 atoms, 90 k-points): 41 s on 4 vCPUs (Intel Xeon).", "Together these used 155 vCPU-hours.", "Its runs, timed or not, include those on the perfect crystal."]}}